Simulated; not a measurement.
{"series": "decomposition of an adsorbed fragment, as the crystal changes (reaction: Ga(CH₃)₂* → GaCH₃* + CH₃*; face: (001)-2×1; cover of the other sites: none; site: the two atoms of one dimer; other atom's group: CH₃)", "what_changes": "the crystal", "about": "These values are gathered from the members' own records, and the series may have further members that aren't given here. A pair of members is compared in the methods that have both. The methods disagree on it if two put it in opposite orders, each by more than any stated margin, and it's otherwise too close to tell if one is within that margin. Signs are counted likewise. A percentage is null where the mean size is within the margin. Agreement between methods doesn't show that they're right.", "quantities": [{"quantity": "the barrier from the lowest earlier minimum on the surface to the saddle, in eV", "methods_and_checks": ["Plane-wave PAW DFT on slabs in the DFT code, with no zero-point terms. A learned potential proposed the structures, r²SCAN+rVV10 converged them, and any other method is a single point on those. This sort of step missed our check against measurements. Against a barrier that we estimated from the measured lifetime of SiH₃ on Si(001) and an assumed prefactor, with zero-point terms added and the lowest of our mechanisms, r²SCAN+rVV10 was 0.34 eV too low (36% of its size). On the same structures the error was 0.34 eV (37%) in HSE06-D3(BJ), 0.53 eV (56%) in rev-vdW-DF2, 0.40 eV (43%) in RPBE. RPBE has no dispersion term, so can put a state that dispersion binds, as it does a large adsorbed molecule, far too high. The methods' agreement is therefore also counted without it."], "members": [{"member": "Ge, at the two atoms of one dimer (Ge–Ga(CH₃)₂ and Ge–CH₃)", "note": "Its own record lists a doubt. ", "r²SCAN+rVV10": 0.47, "HSE06-D3(BJ)": 0.57, "rev-vdW-DF2": 0.48, "RPBE": 0.58}, {"member": "Si, at the two atoms of one dimer (Si–Ga(CH₃)₂ and Si–CH₃)", "note": "Its own record lists a doubt.", "r²SCAN+rVV10": 0.19, "HSE06-D3(BJ)": 0.21, "rev-vdW-DF2": 0.19, "RPBE": 0.31}], "agreement": {"margin": 0.03, "all methods but RPBE": {"on_each_member's_sign": {"agree": 2, "disagree": 0}, "on_each_pair's_order": {"agree": 1, "disagree": 0}}, "all methods": {"on_each_member's_sign": {"agree": 2, "disagree": 0}, "on_each_pair's_order": {"agree": 1, "disagree": 0}}, "HSE06-D3(BJ) against r²SCAN+rVV10": {"on_each_member's_sign": {"agree": 2, "disagree": 0}, "on_each_pair's_order": {"agree": 1, "disagree": 0}, "mean_difference": 0.06, "mean_absolute_difference_as_percent_of_the_mean_size": 18.2, "mean_absolute_difference_in_changes_between_members_as_percent_of_their_mean_size": 28.6}, "rev-vdW-DF2 against r²SCAN+rVV10": {"on_each_member's_sign": {"agree": 2, "disagree": 0}, "on_each_pair's_order": {"agree": 1, "disagree": 0}, "mean_difference": 0.005, "mean_absolute_difference_as_percent_of_the_mean_size": 1.5, "mean_absolute_difference_in_changes_between_members_as_percent_of_their_mean_size": 3.6}, "RPBE against r²SCAN+rVV10": {"on_each_member's_sign": {"agree": 2, "disagree": 0}, "on_each_pair's_order": {"agree": 1, "disagree": 0}, "mean_difference": 0.115, "mean_absolute_difference_as_percent_of_the_mean_size": 34.8, "mean_absolute_difference_in_changes_between_members_as_percent_of_their_mean_size": 3.6}}}, {"quantity": "the largest rise on the whole way from the reactants to the products, any desorption included, in eV", "methods_and_checks": ["Plane-wave PAW DFT on slabs in the DFT code, with no zero-point terms. A learned potential proposed the structures, r²SCAN+rVV10 converged them, and any other method is a single point on those. This sort of step missed our check against measurements. Against a barrier that we estimated from the measured lifetime of SiH₃ on Si(001) and an assumed prefactor, with zero-point terms added and the lowest of our mechanisms, r²SCAN+rVV10 was 0.34 eV too low (36% of its size). On the same structures the error was 0.34 eV (37%) in HSE06-D3(BJ), 0.53 eV (56%) in rev-vdW-DF2, 0.40 eV (43%) in RPBE. RPBE has no dispersion term, so can put a state that dispersion binds, as it does a large adsorbed molecule, far too high. The methods' agreement is therefore also counted without it."], "members": [{"member": "Ge, at the two atoms of one dimer (Ge–Ga(CH₃)₂ and Ge–CH₃)", "note": "Its own record lists a doubt. ", "r²SCAN+rVV10": 0.47, "HSE06-D3(BJ)": 0.57, "rev-vdW-DF2": 0.48, "RPBE": 0.58}, {"member": "Si, at the two atoms of one dimer (Si–Ga(CH₃)₂ and Si–CH₃)", "note": "Its own record lists a doubt.", "r²SCAN+rVV10": 0.19, "HSE06-D3(BJ)": 0.21, "rev-vdW-DF2": 0.19, "RPBE": 0.31}], "agreement": {"margin": 0.03, "all methods but RPBE": {"on_each_member's_sign": {"agree": 2, "disagree": 0}, "on_each_pair's_order": {"agree": 1, "disagree": 0}}, "all methods": {"on_each_member's_sign": {"agree": 2, "disagree": 0}, "on_each_pair's_order": {"agree": 1, "disagree": 0}}, "HSE06-D3(BJ) against r²SCAN+rVV10": {"on_each_member's_sign": {"agree": 2, "disagree": 0}, "on_each_pair's_order": {"agree": 1, "disagree": 0}, "mean_difference": 0.06, "mean_absolute_difference_as_percent_of_the_mean_size": 18.2, "mean_absolute_difference_in_changes_between_members_as_percent_of_their_mean_size": 28.6}, "rev-vdW-DF2 against r²SCAN+rVV10": {"on_each_member's_sign": {"agree": 2, "disagree": 0}, "on_each_pair's_order": {"agree": 1, "disagree": 0}, "mean_difference": 0.005, "mean_absolute_difference_as_percent_of_the_mean_size": 1.5, "mean_absolute_difference_in_changes_between_members_as_percent_of_their_mean_size": 3.6}, "RPBE against r²SCAN+rVV10": {"on_each_member's_sign": {"agree": 2, "disagree": 0}, "on_each_pair's_order": {"agree": 1, "disagree": 0}, "mean_difference": 0.115, "mean_absolute_difference_as_percent_of_the_mean_size": 34.8, "mean_absolute_difference_in_changes_between_members_as_percent_of_their_mean_size": 3.6}}}, {"quantity": "the reaction energy, in eV", "methods_and_checks": ["Plane-wave PAW DFT on slabs in the DFT code, with no zero-point terms. A learned potential proposed the structures, r²SCAN+rVV10 converged them, and any other method is a single point on those. This sort of step missed our check against measurements. Against a barrier that we estimated from the measured lifetime of SiH₃ on Si(001) and an assumed prefactor, with zero-point terms added and the lowest of our mechanisms, r²SCAN+rVV10 was 0.34 eV too low (36% of its size). On the same structures the error was 0.34 eV (37%) in HSE06-D3(BJ), 0.53 eV (56%) in rev-vdW-DF2, 0.40 eV (43%) in RPBE. RPBE has no dispersion term, so can put a state that dispersion binds, as it does a large adsorbed molecule, far too high. The methods' agreement is therefore also counted without it."], "members": [{"member": "Ge, at the two atoms of one dimer (Ge–Ga(CH₃)₂ and Ge–CH₃)", "note": "Its own record lists a doubt.", "r²SCAN+rVV10": -0.78, "HSE06-D3(BJ)": -0.7, "rev-vdW-DF2": -0.6, "RPBE": -0.54}, {"member": "Si, at the two atoms of one dimer (Si–Ga(CH₃)₂ and Si–CH₃)", "note": "Its own record lists a doubt.", "r²SCAN+rVV10": -1.45, "HSE06-D3(BJ)": -1.36, "rev-vdW-DF2": -1.32, "RPBE": -1.19}], "agreement": {"margin": 0.03, "all methods but RPBE": {"on_each_member's_sign": {"agree": 2, "disagree": 0}, "on_each_pair's_order": {"agree": 1, "disagree": 0}}, "all methods": {"on_each_member's_sign": {"agree": 2, "disagree": 0}, "on_each_pair's_order": {"agree": 1, "disagree": 0}}, "HSE06-D3(BJ) against r²SCAN+rVV10": {"on_each_member's_sign": {"agree": 2, "disagree": 0}, "on_each_pair's_order": {"agree": 1, "disagree": 0}, "mean_difference": 0.085, "mean_absolute_difference_as_percent_of_the_mean_size": 7.6, "mean_absolute_difference_in_changes_between_members_as_percent_of_their_mean_size": 1.5}, "rev-vdW-DF2 against r²SCAN+rVV10": {"on_each_member's_sign": {"agree": 2, "disagree": 0}, "on_each_pair's_order": {"agree": 1, "disagree": 0}, "mean_difference": 0.155, "mean_absolute_difference_as_percent_of_the_mean_size": 13.9, "mean_absolute_difference_in_changes_between_members_as_percent_of_their_mean_size": 7.5}, "RPBE against r²SCAN+rVV10": {"on_each_member's_sign": {"agree": 2, "disagree": 0}, "on_each_pair's_order": {"agree": 1, "disagree": 0}, "mean_difference": 0.25, "mean_absolute_difference_as_percent_of_the_mean_size": 22.4, "mean_absolute_difference_in_changes_between_members_as_percent_of_their_mean_size": 3.0}}}]}